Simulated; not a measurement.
{"formula": "AgAsTeO6", "space_group": "P-31c", "property": "point defect", "of": {"defect": "Te vacancy"}, "method": {"name": "HSE06 supercell at one k-point, with the atoms held where r²SCAN left them after a search in PBEsol, and corrected for its size", "program": "VASP 6.6.1, with our DFT code for the band gap and the permittivities, and pydefect 0.10.1 for the correction"}, "notes": ["Charges from +2 to −6 were calculated, in a supercell of 72 atoms whose images lie 10.0 Å apart. There, at one mean-value k-point, away from Γ, VASP relaxed 67 defect structures with PBEsol, and then, with r²SCAN, the best at each charge that the defect held. A relaxation stops, often at its first step in the second functional, once it is predicted to gain under 4 meV more in the first or 8 meV in the second, and that gain is counted. One that runs out of steps may have up to 50 meV left. The size correction (after Kumagai and Oba) uses a static permittivity of 6.1 to 10.9 by axis.", "The remaining notes are on the crystal's structure and ground state.", "r²SCAN puts Cu's and Ag's filled d levels too high, so such a compound's gap is typically 0.8 to 1.5 eV too narrow, and can close."], "caution": "Some of these results are doubtful; see the notes after them.", "structure": {"cell": {"a": 5.023, "c": 10.606}, "sites": [["Ag", "2b", 0, 0, 0], ["As", "2c", "1/3", "2/3", 0.25], ["Te", "2d", "2/3", "1/3", 0.25], ["O", "12i", 0.0135, 0.3848, 0.1504]], "relaxed_in": "r²SCAN", "starting_structure": "a calculated one from the Alexandria database"}, "values": {"stable_charges": null, "transition_levels": null}, "ground_state": {"method": "r²SCAN", "program": "our DFT code", "energy_above_hull_meV_per_atom": 0, "magnetic_order": "none"}, "notes_on_the_results": {"notes": ["VASP then ran HSE06 on six of the defect's structures and on the perfect cell, with the atoms held. Those are the states that were stable in r²SCAN or might become so, and the hybrid hasn't tested any other charge. The valence-band top is the perfect cell's highest level, moved by r²SCAN's step from its k-point to the true top, and the gap of 2.1 eV is HSE06's by our DFT code. These values leave out spin–orbit coupling, which narrows the ground state's gap by 0.05 eV.", "Its levels in HSE06 aren't settled, since not every run finished soundly.", "Counting from the valence-band top, the study from r²SCAN's energies, in the same gap, has (0/−1) at 0.98 eV; (−1/−3) unsettled at 1.06 eV. Not all of that study's levels are settled.", "These further numbers aren't settled. By HSE06's own states, at +1, −1, −2 and −3, (+1/−1) lies 0.75 eV above the valence-band top, and (−1/−3) lies 0.85 eV below the conduction-band bottom. The energy of so spread a hole depends on the cell. At its one k-point, the perfect crystal's highest filled level lies 0.01 eV below the valence-band top, and the hole gains up to 0.14 eV by exchange with itself."], "on_the_method": {"known_error": "This sort of defect wasn't checked systematically, but donors' levels deeper than 0.1 eV were 0.3 eV from measured ones on average, and anion vacancies' 0.5 eV."}}, "run_times": {"this_property": ["Our DFT code, r²SCAN single point (18 atoms, 48 k-points): 11 s on 4 vCPUs (Intel Xeon).", "Our DFT code, HSE06 single point with band energies (18 atoms, 75 k-points, bands at 3 k-points): 97 s on 16 vCPUs (Intel Xeon).", "Our DFT code, r²SCAN single point with band energies (18 atoms, 108 k-points, bands at 4 k-points): 17 s on 4 vCPUs (Intel Xeon).", "Our DFT code, r²SCAN DFPT Γ-point phonons, permittivity and Born charges with their ground state (18 atoms, 108 k-points, further k-points of its own for the field's response): 1.8 min on 16 vCPUs (Intel Xeon).", "pydefect, finite-size charge corrections, 76 runs: 2 to 4 s each on 4 vCPUs, summing to 3.1 min.", "Its runs, timed or not, include those on the perfect crystal, and the semilocal search for the defect's structures."]}}